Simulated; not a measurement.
{"formula": "Bi2OSF2", "space_group": "Pmc2_1", "property": "large polarons", "method": {"name": "r²SCAN+rVV10, by Fröhlich's model and Feynman's solution of it, from the band masses, the Born charges and the vibrations at Γ, with the response to a field in r²SCAN", "program": "dft", "known_error": "In our tests on six simple semiconductors and halides, the electrons' coupling lay within 20% of the value that follows from measurements in five (listed by Devreese, arXiv:cond-mat/0004497) and was half of it in CuCl (whose measured phonon we took from memory), and holes, edges of d or f bands and compounds of Pb, Bi or Po weren't tested."}, "notes": ["The values leave out spin–orbit coupling.", "The remaining notes are on the crystal's structure and ground state.", "Without spin–orbit coupling, the gap in r²SCAN+rVV10 of a compound of Pb, Bi or Po can be far wider than the real one, as it is in PbTe and Bi₂Te₃.", "With spin–orbit coupling a gap in r²SCAN+rVV10 is usually too narrow, so it needn't be nearer the real one than the gap without."], "caution": "Some of these results are doubtful; see the notes after them.", "structure": {"cell": {"a": 3.779, "b": 7.599, "c": 7.126}, "sites": [["Bi", "2a", 0, 0.1112, 0], ["Bi", "2b", 0.5, 0.3586, 0.3828], ["O", "2a", 0, 0.2002, 0.2902], ["S", "2b", 0.5, 0.1066, 0.6351], ["F", "2a", 0, 0.4381, 0.5828], ["F", "2b", 0.5, 0.3099, 0.0311]], "relaxed_in": "r²SCAN+rVV10", "starting_structure": "a calculated one from the Alexandria database"}, "values": {"electron_frohlich_coupling": null, "electron_polaron_binding_meV": null, "electron_polaron_mass_m_e": null, "hole_frohlich_coupling": null, "hole_polaron_binding_meV": null, "hole_polaron_mass_m_e": null, "mean_longitudinal_polar_phonon_meV": null}, "ground_state": {"method": "r²SCAN+rVV10", "program": "dft", "energy_above_hull_meV_per_atom": 64, "magnetic_order": "none"}, "notes_on_the_results": {"notes": ["A vibration at Γ is imaginary, at 53i cm⁻¹, so the crystal would distort. That vibration's kinetic energy is 66% Bi and 24% F. The model can't be solved with that vibration. ε∞, which doesn't depend on the vibrations, is 5.89."]}, "run_times": {"this_property": ["r²SCAN+rVV10 finite-difference Γ-point phonons with their ground state (12 atoms, 72 k-points): 98 s on 16 vCPUs (Intel Xeon).", "r²SCAN DFPT permittivity and Born charges with their ground state (12 atoms, 72 k-points, further k-points of its own for the field's response): 16 s on 16 vCPUs (AMD EPYC).", "r²SCAN+rVV10 single point with band energies, 2 runs (12 atoms, 54 k-points): 15 s (bands at 98 k-points) and 18 s (bands at 105 k-points) on 16 vCPUs (Intel Xeon).", "r²SCAN+rVV10 single point with band energies, 6 runs (12 atoms, 54 k-points): from 11 s to 22 s (both of those: bands at 8 k-points) on 4 vCPUs (Intel Xeon), summing to 96 s.", "Together these used 46 vCPU-minutes."]}}